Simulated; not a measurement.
{"formula": "SrAu6Ge4", "space_group": "I-42m", "property": "optical response and colour of a metal", "method": {"name": "r²SCAN", "program": "dft", "known_error": "In our tests on 21 metals, its reflectance near 633 nm missed the measured one by 4 percentage points in the median, but by 19 to 28 in copper, TiN and AuAl₂, and in an earlier test by 38 in VN."}, "notes": ["The spectrum is that of independent particles, without local fields or spin–orbit coupling. The free electrons' damping isn't calculated, but taken as 0.1 eV. The transitions between bands are smeared by 0.1 eV, and their lifetimes, which would smooth peaks and dips, are left out.", "A reflectance is a flat surface's at normal incidence, and the colour is that of its mirror reflection in daylight. They and ε are means over polarisations. The film is free-standing and has that mean ε, and the sunlight is AM1.5G. The sphere is far smaller than the wavelength, and a value for a range is a mean over photon energy.", "r²SCAN puts the filled d bands of Au too high, so any transitions from them begin too low, in a true metal by some tenths of an eV.", "The lowest plasmon is taken as the first energy at which ε₁ rises through zero with an ε₂ under 2, or under 5 if that zero is sharp. The strongest peak of energy loss can lie far higher. Over 8 eV ε₁ often grazes zero, so the plasmon can be many eV wide, and another zero could have counted. Its energy hasn't been tested against measurement."], "structure": {"cell": {"a": 6.913, "c": 9.667}, "sites": [["Sr", "2a", 0, 0, 0], ["Au", "4c", 0, 0.5, 0], ["Au", "8i", 0.1684, 0.1684, 0.3632], ["Ge", "8i", 0.2049, 0.2049, 0.6384]], "relaxed_in": "r²SCAN", "starting_structure": "a calculated one from the Alexandria database"}, "values": {"unscreened_plasma_energy_of_free_electrons_eV": 3.99, "least_unscreened_plasma_energy_over_polarisations_eV": 3.85, "polarisation_of_plasmon_and_onset": "none, as they are those of the mean ε", "lowest_plasmon_eV": 12.32, "interband_onset_eV": null, "reflectance_percent": {"450 nm": 62, "550 nm": 63, "633 nm": 64, "650 nm": 64}, "permittivity_at_633_nm": {"ε1": -8.6, "ε2": 20}, "interband_ε2": {"0.5 eV": 89, "0.75 eV": 99, "1 eV": 54, "1.25 eV": 38, "1.5 eV": 28, "2 eV": 19, "3 eV": 11, "5 eV": 4.6}, "plasmonic_quality_−ε1/ε2_at_633_nm": 0.42, "colour_CIELAB": {"L*": 83, "a*": -1, "b*": 0, "C*": 1}, "sunlight_absorbed_by_an_opaque_piece_percent": 33, "daylight_through_a_10_nm_film_percent": 21, "width_of_hyperbolic_range_eV": 0.0, "absorption_of_a_small_sphere_in_water_um2_per_um3": {"400 to 700 nm": 15, "700 to 1350 nm": 4.0}, "mean_interband_ε2_from_800_to_2500_nm": 62}, "ground_state": {"method": "r²SCAN", "program": "dft", "energy_above_hull_meV_per_atom": 127, "magnetic_order": "none"}, "notes_on_the_results": {"notes": ["The free electrons' plasma energy is 3.99 eV (4.1 across c and 3.8 along c). The mean ε₁ first rises through zero at 0.42 eV, but with an ε₂ of 93 that is too damped to count as a plasmon. The lowest zero that is sharp, or has little loss, is the plasmon at 12.32 eV.", "Up to 8 eV, the mean ε₂ of the transitions between bands has a local peak of 104 at 0.6 eV. It is already over 1 at 0.3 eV, the lowest energy that is looked at, so no onset is given. A clear window, in which it stays under 1 just above the plasmon, is looked for only where the plasmon lies under 5 eV.", "At 633 nm, by axis, ε is −4.8 + 22i across c and −16 + 18i along c. Depending on the polarisation, it reflects 59% across c and 73% along c, a contrast of 14 points.", "The absorption of a small sphere of it in water has no strong, clear peak between 0.5 and 5 eV, but rises to 106 μm² per μm³ by 5 eV. The sphere's plasmon needs ε₁ near −3.5 and a small ε₂.", "From 0.34 eV to 0.51 eV, ε₁ is negative for one polarisation and positive for another, and that is the widest of several such stretches. But to count as hyperbolic it has to be larger in size than ε₂ in both, and no such range is 0.05 eV wide. Within that stretch it comes nearest at 0.40 eV, where ε is −30 + 84i across c and 39 + 111i along c."]}, "run_times": {"this_property": ["r²SCAN single point with independent-particle optics (11 atoms, 7×7×7 k-mesh, 163 bands, k·p interpolation between the k-points): 2.0 min on 4 vCPUs (AMD EPYC)."]}}